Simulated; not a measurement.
{"formula": "La2MgAl3", "space_group": "P6_3/mmc", "property": "orbital make-up of the electronic states", "method": {"name": "r²SCAN, with Löwdin's projections of the states", "program": "our DFT code", "known_error": "In our tests on 61 crystals, our DFT code and VASP agreed within 0.05 eV on a centre and 1 point on a share nine times in ten, but another choice of orbitals often changes a share by 10 to 60% of itself, and typically moves a centre by 0.1 eV, or by 0.3 for an early metal's d and 0.7 for a metal's p."}, "notes": ["Our DFT code projects the states on free atoms' orbitals, made orthogonal by Löwdin's method, and our own script averages over energy, so counts and shares are approximate.", "A shell's centre is the mean energy of the middle 80% of its filled states, over all its element's atoms, and its marks are the means around their 10% and 90% points. Its count includes its share of the bonds, so a formally empty shell has one too.", "Energies are from the Fermi level, and states are counted down to −12 eV, or −17 for La 5d and Al 3p. A shell may have gaps between its marks, so its centre is a mean and needn't be a level. Weight in a distant band can pull a mark far out, and the centre too.", "Densities of states are of both spins, and are converged to about 5%, except beside narrow peaks and in dips. Those at the Fermi level are averaged over about 0.1 eV, so beside a steep edge they take in its tail.", "The rest of the states lies in shells that aren't named, such as most elements' outer s, or in no orbital, as between the atoms. Most metals' empty p shells aren't projected on, so their neighbours' counts and shares take in part of that weight.", "The d shell of La is wide enough to take in part of the neighbours' states, so its weight in the filled states and at the Fermi level can be too high.", "The f shell of La is empty in the free atom, so its count is mixed in from other states, and its weight in the filled states and at the Fermi level depends much on the projection."], "values": {"filled_shells": {"La 5d": {"electrons_per_atom": 2.5, "centre_eV": -1.84, "lower_mark_eV": -5.1, "upper_mark_eV": -0.4}, "La 4f": {"electrons_per_atom": 0.1, "centre_eV": -1.24, "lower_mark_eV": -3.5, "upper_mark_eV": -0.2}, "Al 3p": {"electrons_per_atom": 2.3, "centre_eV": -2.34, "lower_mark_eV": -5.8, "upper_mark_eV": -0.6}}, "states_at_the_fermi_level_per_eV_per_atom": 0.47, "mean_states_per_eV_per_atom_in_ranges_from_the_fermi_level": {"−1.5 to 0 eV": 0.61, "−0.3 to 0 eV": 0.42, "0 to 0.3 eV": 0.48, "0 to 1.5 eV": 0.74}, "shares_at_the_fermi_level_percent": {"La 5d": 53, "Al 3p": 28, "La 4f": 6, "the rest": 13}, "states_at_the_fermi_level_per_eV_per_atom_of_its_element": {"La 5d": 0.74, "La 4f": 0.086, "Al 3p": 0.26}}, "structure": {"cell": {"a": 5.935, "c": 9.286}, "sites": [["La", "4f", "1/3", "2/3", 0.0789], ["Mg", "2a", 0, 0, 0], ["Al", "6h", 0.8246, 0.6492, 0.25]], "relaxed_in": "r²SCAN", "starting_structure": "a calculated one from the Alexandria database"}, "ground_state": {"method": "r²SCAN", "program": "our DFT code", "energy_above_hull_meV_per_atom": 0, "magnetic_order": "none"}, "notes_on_the_results": {"notes": ["Within 1.5 eV of the Fermi level the density of states, per eV and atom and averaged over about 0.1 eV, is highest (1.10) at +1.35 eV. Within 1.5 eV of the Fermi level it is lowest (0.41) at +0.30 eV."]}, "run_times": {"this_property": ["Our DFT code, r²SCAN single point with density of states (12 atoms, 196 k-points, 1,183-point k-mesh for the density of states): 13 s on 16 vCPUs (AMD EPYC)."]}}